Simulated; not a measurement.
{"formula": "Ti2FePtSb2", "space_group": "I-42d", "property": "large polarons", "method": {"name": "r²SCAN, by Fröhlich's model and Feynman's solution of it, from the band masses, the Born charges and the vibrations at Γ", "program": "dft", "known_error": "In our tests on six simple semiconductors and halides, the electrons' coupling lay within 20% of the value that follows from measurements in five (listed by Devreese, arXiv:cond-mat/0004497) and was half of it in CuCl (whose measured phonon we took from memory), and holes, edges of d or f bands and compounds of Pb, Bi or Po weren't tested."}, "notes": ["Spin–orbit coupling is left out. Where an edge is made of the levels of Pt or Sb, other than s levels, it can change that carrier's mass severalfold, and the other values change with the mass.", "Masses are in electron masses, at the polar phonons' energy from each band edge, and α is the Fröhlich coupling. The model leaves out short-range forces, which can trap a carrier whatever its α.", "Here k is in the reciprocal vectors of the cell that is given."], "caution": "Some of these results are doubtful; see the notes after them.", "values": {"electron_frohlich_coupling": null, "electron_polaron_binding_meV": null, "electron_polaron_mass_m_e": null, "hole_frohlich_coupling": null, "hole_polaron_binding_meV": null, "hole_polaron_mass_m_e": null, "mean_longitudinal_polar_phonon_meV": 35}, "structure": {"cell": {"a": 6.056, "c": 11.966}, "sites": [["Ti", "8d", 0.2374, 0.25, 0.125], ["Fe", "4a", 0, 0, 0], ["Pt", "4b", 0, 0, 0.5], ["Sb", "8d", 0.769, 0.25, 0.125]], "relaxed_in": "r²SCAN", "starting_structure": "a calculated one from the Open Quantum Materials Database"}, "ground_state": {"method": "r²SCAN", "program": "dft", "energy_above_hull_meV_per_atom": 0, "magnetic_order": "none"}, "notes_on_the_results": {"notes": ["ε∞ is 19.27 and ε₀ is 32.5, and 1/ε∞ − 1/ε₀, as a mean over directions, is 0.0211. The longitudinal polar modes that screen most lie between 26 and 40 meV.", "Electrons, at Γ: the conductivity mass is 0.70, and α uses ⟨√m⟩² = 0.72. Summed over the polar modes, α is 0.36, and with a mean phonon of 35 meV the length √(ħ/2mω) is 12.3 Å. The polaron is bound by 12.6 meV, and its mass is 0.75. None of these numbers for the electrons counts as a value, since in r²SCAN another valley at the zone-boundary point k = (0, 0, 1), or a flat stretch of the band, lies within 0.05 eV of their edge, and the model leaves that out.", "Holes, at Γ: the conductivity mass is 0.73, and α uses ⟨√m⟩² = 0.77. Summed over the polar modes, α is 0.36, and with a mean phonon of 35 meV the length √(ħ/2mω) is 11.8 Å. The polaron is bound by 12.9 meV, and its mass is 0.78. None of these numbers for the holes counts as a value, since in r²SCAN another valley at the zone-boundary point k = (0.5, 0.5, 0), or a flat stretch of the band, lies within 0.05 eV of their edge, and the model leaves that out.", "With so narrow a calculated gap, ε∞ and a light band's mass can be far off, and the polarons' values with them.", "The remaining notes are on the crystal's structure and ground state.", "Without spin–orbit coupling, a narrow gap in r²SCAN of a compound of Sb, Te, Hg or Tl can be too wide as well as too narrow."]}, "run_times": {"this_property": ["r²SCAN DFPT Γ-point phonons, permittivity and Born charges with their ground state (12 atoms, 5×5×5 k-mesh, further k-points of its own for the field's response): 55 s on 16 vCPUs (AMD EPYC).", "r²SCAN single point with band energies, 5 runs (12 atoms, 75 k-points): from 24 s (bands at 14 k-points) to 67 s (bands at 49 k-points) on 4 vCPUs (Intel Xeon), summing to 2.9 min.", "Together these used 26 vCPU-minutes."]}}